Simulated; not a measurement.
{"formula": "LaFeAl3", "space_group": "Pm-3m", "property": "magnetocrystalline anisotropy and orbital moments", "method": {"name": "r²SCAN with spin–orbit coupling, in the projected form, by second variation, summed by tetrahedra", "program": "dft", "known_error": "On 20 ferromagnetic metals in our tests, given their measured structures and orders, it had the measured easy direction for 16 and the anisotropy constant within a factor of two for 10, but another order can reverse its sign. r²SCAN has no unique form for spins that can tilt. On 60 random magnets with small cells, in the DFT code but with smearing, older PAW data and coarser k-meshes, the spin–orbit part in its multicollinear form, which we trust less, differed from the projected form's by a median of 21%, and had the other sign for 6. In the projected form, second variation came within 10% of self-consistent runs for 56 of the 58 of those that had both."}, "notes": ["The anisotropy is for 0 K, and includes the dipolar energy. We haven't tested the orbital moments against measurements.", "The remaining notes are on the crystal's structure and ground state.", "r²SCAN puts the magnetic metals Cr, Fe and Co too low in energy beside many of their compounds, so one that has been made can seem unstable, most of all where that element is among its competing phases.", "r²SCAN can give a metal moments that are too large, or that the real one lacks, and can choose the wrong order."], "values": {"anisotropy_constant_MJ_per_m3": -0.045, "anisotropy_energy_meV_per_magnetic_atom": -0.027, "easy_plane_at_right_angles_to": "c", "direction_is_clear_of_the_k_point_error": true, "orbital_moments_μB": {"spins along c": {"Fe": 0.027}, "spins along a": {"Fe": 0.027}}}, "structure": {"cell": {"a": 4.584}, "sites": [["La", "1a", 0, 0, 0], ["Fe", "1b", 0.5, 0.5, 0.5], ["Al", "3c", 0, 0.5, 0.5]], "relaxed_in": "r²SCAN", "starting_structure": "a calculated one from the Alexandria database"}, "ground_state": {"method": "r²SCAN", "program": "dft", "energy_above_hull_meV_per_atom": 89, "magnetic_order": "antiferromagnetic"}, "notes_on_the_results": {"notes": ["In the calculated order, spins are opposed in 1/3 of the Fe–Fe pairs at 4.58 Å and in 2/3 at 6.48 Å. The real crystal's pattern can be another.", "Spin–orbit coupling is added to the collinear state by second variation. In r²SCAN the spin moments within atomic spheres are Fe ±1.11 μB.", "The spins lie in the plane at right angles to c. Along c they cost 0.0270 meV per magnetic atom more, so K = −0.045 MJ/m³, to within about 0.013 from the k-points and how they are summed. The order has less symmetry than the crystal, and this is for the domain whose spins are reversed by the shortest step along c and kept by that along a.", "In meV per magnetic atom, the energy along a less that along c is made of −0.0075 from spin–orbit coupling in second variation with smearing, −0.0152 from removing the smearing and −0.0043 from the dipolar fields between the atoms (without a sample's shape). Half the change in each element's spin–orbit energy is La +0.0058, Fe −0.0137, Al −0.0003. That splits what two elements cause together equally between them, and would add up to the first part if second order were exact. The shares leave out what removing the smearing adds, so they are at best a rough guide to which element causes the anisotropy.", "Orbital moments are means over a site's atoms, projected on orthogonalised (Löwdin) atomic orbitals, in second variation, and positive where parallel to the atom's spin.", "The dipolar part is summed over the spin density of the run without spin–orbit coupling. It leaves out each atom's field on itself, taking an atom to be all the points that lie nearest to it.", "In its projected form, r²SCAN sees the spin density only along the direction that is being tested, so a tilt of the spins away from that direction has no exchange field.", "The finest k-mesh has 1,728 points. The directions' energies are summed on it by tetrahedra, which have no smearing but converge more slowly with the k-mesh. The density, the spin and orbital moments and the elements' shares have a Gaussian smearing of 0.1 eV. The PAW data and the cutoff, of 561 eV, are the defaults of the DFT code."]}, "run_times": {"this_property": ["r²SCAN single point (10 atoms, 216 k-points, spin-polarised): 36 s on 4 vCPUs (Intel Xeon).", "NumPy and SciPy, dipolar sum over the spin density: 9 s on 4 vCPUs (Intel Xeon).", "r²SCAN single point with force-theorem magnetic anisotropy, continued from the converged state (10 atoms, 216 k-points, 1,728-point k-mesh for the non-self-consistent bands, spin-polarised): 5.3 min on 4 vCPUs (Intel Xeon).", "Together these used 24 vCPU-minutes."]}}